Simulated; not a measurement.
{"formula": "Rh2B", "space_group": "Fdd2", "property": "relaxed structure and formation energy", "method": {"name": "r²SCAN", "program": "dft", "known_error": "On alloys and other crystals with few anions or none in our tests, it missed measured formation enthalpies by 0.05 eV per atom and volumes by 1.5% on average. Its competing phases and elements may have used any of our builds. Put on one zero, their energies agreed within 0.13 meV per atom in nine of ten, but about one magnetic run in fifty ended in another state."}, "notes": ["A learned potential took the relaxation's first steps, and DFT finished it. No distortion of lower symmetry was looked for, except any that an order of spins or orbitals brings, so the crystal may be unstable against one.", "The hull is built from a list of measured and predicted phases of these elements, in the same method. Most of those were relaxed by a learned potential and then loosely by DFT, which in a few left the potential's cell as it was.", "In our tests the cohesive energies of 22 transition metals missed by 0.4 eV per atom on average, and a compound carries its elements' errors in proportion.", "The states at the Fermi level are averaged over about 0.1 eV.", "A label such as Rh1 counts that element's sites, in the structure's order.", "The formation energy is relative to fcc Rh and α-rhombohedral B."], "structure": {"cell": {"a": 8.572, "b": 10.001, "c": 6.59}, "sites": [["Rh", "16b", 0.0256, 0.1296, 0], ["Rh", "16b", 0.0703, 0.1158, 0.565], ["B", "16b", 0.0443, 0.2273, 0.2791]], "relaxed_in": "r²SCAN", "before_relaxation": {"source": "a calculated one from the Alexandria database", "space_group": "Fdd2", "cell": {"a": 8.686, "b": 10.044, "c": 6.638}, "sites": [["Rh", "16b", 0.0268, 0.1301, 0], ["Rh", "16b", 0.0745, 0.1151, 0.5688], ["B", "16b", 0.0472, 0.226, 0.2808]]}}, "values": {"formation_energy_eV_per_atom": -0.301, "energy_above_hull_meV_per_atom": 15, "cohesive_energy_eV_per_atom": 5.99, "band_gap_eV": 0.0, "states_at_fermi_level_per_eV_per_atom": 0.83, "unenhanced_sommerfeld_coefficient_mJ_per_K2_per_mol_of_atoms": 1.97, "density_g_per_cm3": 10.19, "volume_Å3_per_atom": 11.77, "magnetic_order": "none", "dimensions_of_bonding": 3, "is_polar": true, "nearest_neighbours_Å": {"Rh–B": 2.09}, "neighbours": {"Rh1": "4 B at 2.09 to 2.26 Å and 8 Rh at 2.63 to 2.97 Å", "Rh2": "3 B (1 at 2.15, 1 at 2.20 and 1 at 2.33 Å) and 10 Rh at 2.61 to 3.14 Å", "B": "7 Rh at 2.09 to 2.33 Å"}, "lowest_mixture_of_other_formulas": [{"formula": "Rh3B2", "space_group": "P6_3/mmc", "share_of_atoms": 0.833, "formation_energy_eV_per_atom": -0.376, "structure_is_from": "our own calculations"}, {"formula": "Rh", "share_of_atoms": 0.167}], "energy_above_that_mixture_meV_per_atom": 12}, "notes_on_the_results": {"notes": ["The crystal lies 15 meV per atom above another structure of this formula, one from our own calculations in space group P2_1/m. That structure has a formation energy of −0.316 eV per atom and 11.6 Å³ per atom, and is listed with 6 atoms in its primitive cell. On its own mesh of k-points, that structure's gap is zero in r²SCAN.", "Another structure of this formula, one from the Materials Project in space group Pnma, lies 68 meV per atom above the crystal.", "No lower state came from starting with parallel or opposed spins."]}, "run_times": {"relaxation_and_ground_state": ["The learned potential PET-MAD, first guess at the structure, which DFT may not use (12 atoms): 11 s on 4 vCPUs (AMD EPYC).", "r²SCAN single point, 6 runs (12 atoms): from 25 s (256 k-points, light settings) to 56 s (256 k-points, spin-polarised, light settings) on 4 vCPUs (Intel Xeon), summing to 4.3 min.", "r²SCAN single point, 11 runs: from 9 s (12 atoms, 9×9×9 k-mesh) to 44 s (24 atoms, 128 k-points, spin-polarised, light settings) on 16 vCPUs (Intel Xeon), summing to 4.3 min.", "r²SCAN relaxation, 2 runs (12 atoms): 20 s (288 k-points, 7 steps) and 26 s (9×9×9 k-mesh, 5 steps) on 16 vCPUs (Intel Xeon).", "r²SCAN single point with band energies (12 atoms, 288 k-points, bands at 254 k-points): 18 s on 16 vCPUs (Intel Xeon).", "Together these used 1.7 vCPU-hours."]}}